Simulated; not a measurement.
{"formula": "ZrAgAl", "space_group": "Cmcm", "property": "optical response and colour of a metal", "method": {"name": "r²SCAN", "program": "dft", "known_error": "In our tests on 21 metals, its reflectance near 633 nm missed the measured one by 4 percentage points in the median, but by 19 to 28 in copper, TiN and AuAl₂, and in an earlier test by 38 in VN."}, "notes": ["The spectrum is that of independent particles, without local fields or spin–orbit coupling. The free electrons' damping isn't calculated, but taken as 0.1 eV. The transitions between bands are smeared by 0.1 eV, and their lifetimes, which would smooth peaks and dips, are left out.", "A reflectance is a flat surface's at normal incidence, and the colour is that of its mirror reflection in daylight. They and ε are means over polarisations. The film is free-standing and has that mean ε, and the sunlight is AM1.5G. The sphere is far smaller than the wavelength, and a value for a range is a mean over photon energy.", "r²SCAN puts the filled d bands of Ag too high, so any transitions from them begin too low, in a true metal by some tenths of an eV.", "The lowest plasmon is taken as the first energy at which ε₁ rises through zero with an ε₂ under 2, or under 5 if that zero is sharp. The strongest peak of energy loss can lie far higher. Over 8 eV ε₁ often grazes zero, so the plasmon can be many eV wide, and another zero could have counted. Its energy hasn't been tested against measurement."], "caution": "The crystal's structure or ground state is in some doubt; see the notes after the results.", "values": {"unscreened_plasma_energy_of_free_electrons_eV": 2.84, "least_unscreened_plasma_energy_over_polarisations_eV": 1.95, "polarisation_of_plasmon_and_onset": "along c", "lowest_plasmon_eV": 13.31, "interband_onset_eV": null, "reflectance_percent": {"450 nm": 56, "550 nm": 57, "633 nm": 57, "650 nm": 57}, "permittivity_at_633_nm": {"ε1": 2.9, "ε2": 26}, "interband_ε2": {"0.5 eV": 42, "0.75 eV": 27, "1 eV": 26, "1.25 eV": 28, "1.5 eV": 28, "2 eV": 26, "3 eV": 14, "5 eV": 9.8}, "colour_CIELAB": {"L*": 80, "a*": -1, "b*": 1, "C*": 2}, "sunlight_absorbed_by_an_opaque_piece_percent": 43, "daylight_through_a_10_nm_film_percent": 18, "width_of_hyperbolic_range_eV": 0.0, "absorption_of_a_small_sphere_in_water_um2_per_um3": {"400 to 700 nm": 14, "700 to 1350 nm": 3.9}, "mean_interband_ε2_from_800_to_2500_nm": 28}, "structure": {"cell": {"a": 3.153, "b": 16.118, "c": 4.35}, "sites": [["Zr", "4c", 0, 0.1111, 0.25], ["Ag", "4c", 0, 0.2904, 0.25], ["Al", "4c", 0, 0.4562, 0.25]], "relaxed_in": "r²SCAN", "starting_structure": "a calculated one from the Alexandria database"}, "ground_state": {"method": "r²SCAN", "program": "dft", "energy_above_hull_meV_per_atom": 61, "magnetic_order": "none"}, "notes_on_the_results": {"notes": ["The free electrons' plasma energy is 2.84 eV (3.1 along a, 2.0 along b and 3.3 along c). The plasmon is given for light polarised along c, where the crystal conducts best. That polarisation's ε₁ first rises through zero at 0.83 eV, but with an ε₂ of 32 that is too damped to count as a plasmon. The lowest zero that is sharp, or has little loss, is the plasmon at 13.31 eV.", "Up to 8 eV, the mean ε₂ of the transitions between bands has a local peak of 9.8 at 5.0 eV. For light polarised along c, the ε₂ of the transitions between bands is already over 1 at 0.3 eV, the lowest energy that is looked at, so no onset is given. A clear window, in which it stays under 1 just above the plasmon, is looked for only where the plasmon lies under 5 eV.", "At 633 nm, by axis, ε is 3.1 + 30i along a, 6.5 + 28i along b and −0.89 + 20i along c. Depending on the polarisation, it reflects 58% along a, 56% along b and 55% along c, a contrast of 4 points by the unrounded values.", "The absorption of a small sphere of it in water has no strong, clear peak between 0.5 and 5 eV, but rises to 47 μm² per μm³ by 5 eV. The sphere's plasmon needs ε₁ near −3.5 and a small ε₂.", "From 1.48 eV to 2.80 eV, ε₁ is negative for one polarisation and positive for another, and that is the widest of several such stretches. But to count as hyperbolic it has to be larger in size than ε₂ in both, and no such range is 0.05 eV wide. Within that stretch it comes nearest at 2.28 eV, where ε is −0.96 + 29i along a, 2.3 + 22i along b and −4.5 + 19i along c.", "The remaining notes are on the crystal's structure and ground state.", "Another structure of this formula, one built by analogy with a form of ZrCuAl, in space group Imma, lies 30 meV per atom below the crystal."]}, "run_times": {"this_property": ["r²SCAN single point with independent-particle optics (6 atoms, 560 k-points, 280-point k-mesh for the optics, 79 bands, k·p interpolation between the k-points): 30 s on 4 vCPUs (AMD EPYC)."]}}